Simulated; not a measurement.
{"series": "Ions by the loss of SiH3 from Si2Hₙ, in the gas", "what_changes": "the number and places of the hydrogens", "about": "These values are gathered from the members' own records, and the series may have further members that aren't given here. A pair of members is compared in the methods that have both. The methods disagree on it if two put it in opposite orders, each by more than any stated margin, and it's otherwise too close to tell if one is within that margin. Signs are counted likewise. A percentage is null where the mean size is within the margin. Agreement between methods doesn't show that they're right.", "quantities": [{"quantity": "the threshold at 0 K of dissociative attachment, with the electron on what is lost, in eV", "methods_and_checks": ["A threshold is the least energy that an electron has to bring for the parts at rest, with no barrier or resonance calculated, and a negative one means that the step gives out energy. Single points in PySCF, in a triple-zeta basis with diffuse functions (quadruple zeta for CCSD(T)), on ωB97X-D3(BJ) structures, with a shared spin–orbit shift and, unless the value is vertical, zero-point energy. A member may never have been made. Each ion has the lowest form that any start reached. Other isomers weren't searched for, and may lie lower. Thresholds of attachment aren't checked against measurements."], "members": [{"member": "e⁻ + SiH3SiH → SiH + SiH3⁻", "ωB97M-V": 1.23, "PBE0-D3(BJ)": 1.27, "r²SCAN-D4": 1.21, "B2GP-PLYP-D3(BJ)": 1.32, "CCSD(T)": 1.24}, {"member": "e⁻ + Si2H5 → SiH2 + SiH3⁻", "ωB97M-V": 0.86, "PBE0-D3(BJ)": 1.29, "r²SCAN-D4": 1.37, "B2GP-PLYP-D3(BJ)": 1.22, "CCSD(T)": 1.01}], "agreement": {"margin": 0.05, "all methods": {"on_each_member's_sign": {"agree": 2, "disagree": 0}, "on_each_pair's_order": {"agree": 0, "disagree": 1}}, "PBE0-D3(BJ) against ωB97M-V": {"on_each_member's_sign": {"agree": 2, "disagree": 0}, "on_each_pair's_order": {"agree": 0, "disagree": 0, "too_close_to_tell": 1}, "mean_difference": 0.235, "mean_absolute_difference_as_percent_of_the_mean_size": 22.5, "mean_absolute_difference_in_changes_between_members_as_percent_of_their_mean_size": 105.4}, "r²SCAN-D4 against ωB97M-V": {"on_each_member's_sign": {"agree": 2, "disagree": 0}, "on_each_pair's_order": {"agree": 0, "disagree": 1}, "mean_difference": 0.245, "mean_absolute_difference_as_percent_of_the_mean_size": 25.4, "mean_absolute_difference_in_changes_between_members_as_percent_of_their_mean_size": 143.2}, "B2GP-PLYP-D3(BJ) against ωB97M-V": {"on_each_member's_sign": {"agree": 2, "disagree": 0}, "on_each_pair's_order": {"agree": 1, "disagree": 0}, "mean_difference": 0.225, "mean_absolute_difference_as_percent_of_the_mean_size": 21.5, "mean_absolute_difference_in_changes_between_members_as_percent_of_their_mean_size": 73.0}, "CCSD(T) against ωB97M-V": {"on_each_member's_sign": {"agree": 2, "disagree": 0}, "on_each_pair's_order": {"agree": 1, "disagree": 0}, "mean_difference": 0.08, "mean_absolute_difference_as_percent_of_the_mean_size": 7.7, "mean_absolute_difference_in_changes_between_members_as_percent_of_their_mean_size": 37.8}}}, {"quantity": "the threshold at 0 K of dissociative ionisation, in eV", "methods_and_checks": ["A threshold is the least energy that an electron has to bring for the parts at rest, with no barrier or resonance calculated, and a negative one means that the step gives out energy. Single points in PySCF, in a triple-zeta basis with diffuse functions (quadruple zeta for CCSD(T)), on ωB97X-D3(BJ) structures, with a shared spin–orbit shift and, unless the value is vertical, zero-point energy. A member may never have been made. Each ion has the lowest form that any start reached. Other isomers weren't searched for, and may lie lower. The check that follows covers only the members that are marked as within it. On 16 measured thresholds of dissociative ionisation (of halomethanes, three hydrides and three carbonyls), ωB97M-V is off by a mean of 0.25 eV (2.1%), which passes the limit of 3% that was set beforehand, as do its trends."], "members": [{"member": "e⁻ + SiH3SiH → SiH⁺ + SiH3 + 2 e⁻", "ωB97M-V": 10.41, "PBE0-D3(BJ)": 10.66, "r²SCAN-D4": 10.68, "B2GP-PLYP-D3(BJ)": 10.43, "CCSD(T)": 10.53}, {"member": "e⁻ + Si2H5 → SiH2⁺ + SiH3 + 2 e⁻", "ωB97M-V": 11.35, "PBE0-D3(BJ)": 11.53, "r²SCAN-D4": 11.52, "B2GP-PLYP-D3(BJ)": 11.37, "CCSD(T)": 11.49}, {"member": "e⁻ + Si2H6 → SiH3⁺ + SiH3 + 2 e⁻", "ωB97M-V": 11.26, "PBE0-D3(BJ)": 11.38, "r²SCAN-D4": 11.35, "B2GP-PLYP-D3(BJ)": 11.22, "CCSD(T)": 11.32}], "agreement": {"margin": 0.05, "all methods": {"on_each_member's_sign": {"agree": 3, "disagree": 0}, "on_each_pair's_order": {"agree": 3, "disagree": 0}}, "PBE0-D3(BJ) against ωB97M-V": {"on_each_member's_sign": {"agree": 3, "disagree": 0}, "on_each_pair's_order": {"agree": 3, "disagree": 0}, "mean_difference": 0.183, "mean_absolute_difference_as_percent_of_the_mean_size": 1.7, "mean_absolute_difference_in_changes_between_members_as_percent_of_their_mean_size": 13.8}, "r²SCAN-D4 against ωB97M-V": {"on_each_member's_sign": {"agree": 3, "disagree": 0}, "on_each_pair's_order": {"agree": 3, "disagree": 0}, "mean_difference": 0.177, "mean_absolute_difference_as_percent_of_the_mean_size": 1.6, "mean_absolute_difference_in_changes_between_members_as_percent_of_their_mean_size": 19.1}, "B2GP-PLYP-D3(BJ) against ωB97M-V": {"on_each_member's_sign": {"agree": 3, "disagree": 0}, "on_each_pair's_order": {"agree": 3, "disagree": 0}, "mean_difference": 0.0, "mean_absolute_difference_as_percent_of_the_mean_size": 0.2, "mean_absolute_difference_in_changes_between_members_as_percent_of_their_mean_size": 6.4}, "CCSD(T) against ωB97M-V": {"on_each_member's_sign": {"agree": 3, "disagree": 0}, "on_each_pair's_order": {"agree": 3, "disagree": 0}, "mean_difference": 0.107, "mean_absolute_difference_as_percent_of_the_mean_size": 1.0, "mean_absolute_difference_in_changes_between_members_as_percent_of_their_mean_size": 8.5}}}, {"quantity": "the threshold at 0 K of dissociative attachment, with the electron on what remains, in eV", "methods_and_checks": ["A threshold is the least energy that an electron has to bring for the parts at rest, with no barrier or resonance calculated, and a negative one means that the step gives out energy. Single points in PySCF, in a triple-zeta basis with diffuse functions (quadruple zeta for CCSD(T)), on ωB97X-D3(BJ) structures, with a shared spin–orbit shift and, unless the value is vertical, zero-point energy. A member may never have been made. Each ion has the lowest form that any start reached. Other isomers weren't searched for, and may lie lower. Thresholds of attachment aren't checked against measurements."], "members": [{"member": "e⁻ + SiH3SiH → SiH⁻ + SiH3", "ωB97M-V": 1.55, "PBE0-D3(BJ)": 1.24, "r²SCAN-D4": 1.02, "B2GP-PLYP-D3(BJ)": 1.42, "CCSD(T)": 1.37}, {"member": "e⁻ + Si2H5 → SiH2⁻ + SiH3", "ωB97M-V": 1.33, "PBE0-D3(BJ)": 1.36, "r²SCAN-D4": 1.27, "B2GP-PLYP-D3(BJ)": 1.44, "CCSD(T)": 1.32}, {"member": "e⁻ + Si2H6 → SiH3⁻ + SiH3", "ωB97M-V": 1.84, "PBE0-D3(BJ)": 1.84, "r²SCAN-D4": 1.74, "B2GP-PLYP-D3(BJ)": 1.96, "CCSD(T)": 1.85}], "agreement": {"margin": 0.05, "all methods": {"on_each_member's_sign": {"agree": 3, "disagree": 0}, "on_each_pair's_order": {"agree": 2, "disagree": 1}}, "PBE0-D3(BJ) against ωB97M-V": {"on_each_member's_sign": {"agree": 3, "disagree": 0}, "on_each_pair's_order": {"agree": 2, "disagree": 1}, "mean_difference": -0.0933, "mean_absolute_difference_as_percent_of_the_mean_size": 7.2, "mean_absolute_difference_in_changes_between_members_as_percent_of_their_mean_size": 66.7}, "r²SCAN-D4 against ωB97M-V": {"on_each_member's_sign": {"agree": 3, "disagree": 0}, "on_each_pair's_order": {"agree": 2, "disagree": 1}, "mean_difference": -0.23, "mean_absolute_difference_as_percent_of_the_mean_size": 14.6, "mean_absolute_difference_in_changes_between_members_as_percent_of_their_mean_size": 92.2}, "B2GP-PLYP-D3(BJ) against ωB97M-V": {"on_each_member's_sign": {"agree": 3, "disagree": 0}, "on_each_pair's_order": {"agree": 2, "disagree": 0, "too_close_to_tell": 1}, "mean_difference": 0.0333, "mean_absolute_difference_as_percent_of_the_mean_size": 7.6, "mean_absolute_difference_in_changes_between_members_as_percent_of_their_mean_size": 49.0}, "CCSD(T) against ωB97M-V": {"on_each_member's_sign": {"agree": 3, "disagree": 0}, "on_each_pair's_order": {"agree": 2, "disagree": 0, "too_close_to_tell": 1}, "mean_difference": -0.06, "mean_absolute_difference_as_percent_of_the_mean_size": 4.2, "mean_absolute_difference_in_changes_between_members_as_percent_of_their_mean_size": 37.3}}}]}